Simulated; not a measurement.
{"molecule": "SiMe2I2", "what": "The cross section and rate for the ionisation of diiododimethylsilane by electrons, with its polarisability, in the gas", "formula": "C2H6I2Si", "ligands": {"Me": "methyl"}, "about": "Each species is calculated as one molecule in vacuum, in its lowest form found. Molecules are chosen to fill series, and some have never been made.", "series": ["The ions of MMe2I2, in the gas", "The ions of SiI2X2, in the gas", "The ions of SiMe2X2, in the gas", "The ions of SiMeₙI2, in the gas", "The ions of SiMe₄₋ₙIₙ, in the gas", "The ions of SiMe2Iₙ, in the gas"], "method": {"structure": "The lowest form found of the neutral, a singlet, from starts that the learned potential OrbMol-v2 proposed. It was relaxed in ωB97X-D3(BJ), in PySCF.", "cross_section": "The binary-encounter-Bethe (BEB) model of Kim and Rudd (Phys. Rev. A 50, 3954), a formula with no fitted constant, on the binding and kinetic energies of Hartree–Fock orbitals from PySCF 2.15.1. Those are in def2-TZVP. The level with the largest share (92%) of the orbital that ωB97X-D3(BJ)'s ion lacks is moved to ωB97M-V's vertical ionisation energy, as is any that lies above that, and the others keep Hartree–Fock's energies, which are often too deep. The rates depend strongly on those levels, so they're rougher than the peak. It's the total over all the ions that a collision gives, but leaves out excitation followed by autoionisation. Orbitals of like energies are listed together. Atoms beyond Ne have that basis uncontracted, and SBKJC core potentials, after Huo and Kim (Chem. Phys. Lett. 319, 576). Ionisation from those cores is left out.", "on_G₀W₀'s_levels": "The same sum, on ωB97X-D3(BJ)'s orbitals in that basis, with their binding energies from PySCF's G₀W₀ (density-fitted, by analytic continuation), and with no level moved. Each estimates a band of the photoelectron spectrum, without spin–orbit coupling, though beyond about 20 eV a real band often breaks up into satellites. Levels that DFT puts deeper than 40 eV only keep DFT's energies, and are marked so. A level's make-up is Löwdin's, in the free atoms' orbitals.", "dipole_and_polarisability": "ωB97M-V without its VV10 term, in PySCF, with all electrons in x2c-TZVPPall and diffuse functions. The polarisability is the electronic part alone, from the dipole in small static fields."}, "checks_against_measurements": ["On 13 measured peak cross sections of main-group molecules (etchants, CO2 and halides of Si, Ga, Ge and Sn), BEB on Hartree–Fock's levels is off by a mean of 1.54 Å² (20.6%), and it misses the limits that were set beforehand (20% in values, 50% in their differences, and 85% of those with the right sign). Its mean signed error is -9.8%, and its largest is 3.71 Å². Its differences between related molecules are 38% off, and 10 of the 11 that are clearly not zero have the right sign. On those 13, BEB on G₀W₀'s levels is off by 22.7%, and misses the limits too. On 7 more (alcohols, oxides of nitrogen and C2H2), which are too few to judge, the two are off by 12.5% and 20.6%, or 16.1% and 19.5% with a rough value for SiMe4.", "The rates, and the cross sections away from the peak, aren't checked.", "On 240 measured photoelectron bands up to 20 eV, of 50 small closed-shell molecules with no metal (matched in order), G₀W₀ is off by a mean of 0.24 eV (1.6%) and at most 1.0 eV, which passes the limit of 3% that was set beforehand. On 58 measured first bands of closed shells, many with heavy atoms, G₀W₀ is off by a mean of 0.15 eV (1.3%) and at most 0.5 eV, which passes the limit of 3% that was set beforehand. Radicals' aren't checked.", "On 16 measured polarisabilities (of hydrides, halides, three metallocenes and OsO4), ωB97M-V is off by a mean of 0.31 Å³ (3.6%), which passes the limit of 6% that was set beforehand, as do its trends. It had no case like this one, so this counts as unchecked."], "vertical_ionisation_energy_eV": {"ωB97M-V": 9.19, "PBE0-D3(BJ)": 8.92, "r²SCAN-D4": 8.83, "B2GP-PLYP-D3(BJ)": 9.07, "CCSD(T)": 9.21}, "Hartree–Fock_orbitals_[binding_eV,kinetic_eV,electrons]": [[9.8, 14.0, 2, "moved to the ionisation energy"], [10.2, 13.4, 2], [10.2, 15.5, 2], [10.5, 14.2, 2], [11.9, 15.4, 2], [12.5, 18.1, 2], [13.1, 25.7, 2], [15.6, 25.6, 4], [16.1, 23.8, 4], [17.5, 17.4, 2], [24.2, 10.4, 2], [24.7, 13.8, 2], [26.0, 33.3, 2], [27.1, 25.6, 2], [305.5, 435.8, 4]], "BEB_cross_section_Å²": {"10 eV": 0.201, "12 eV": 1.64, "15 eV": 4.56, "20 eV": 9.22, "30 eV": 14.9, "50 eV": 18.7, "70 eV": 18.8, "100 eV": 17.5, "200 eV": 13.0, "500 eV": 7.23, "1000 eV": 4.29}, "its_peak": {"eV": 60, "Å²": 18.9}, "BEB_rate_coefficient_for_Maxwellian_electrons_m³_per_s": {"kT = 2 eV": {"value": 8e-16, "with_the_methods'_highest_and_lowest_ionisation_energies": [8e-16, 8.9e-16]}, "kT = 3 eV": {"value": 5.9e-15, "with_the_methods'_highest_and_lowest_ionisation_energies": [5.9e-15, 6.3e-15]}, "kT = 5 eV": {"value": 3.4e-14, "with_the_methods'_highest_and_lowest_ionisation_energies": [3.4e-14, 3.5e-14]}, "kT = 10 eV": {"value": 1.6e-13, "with_the_methods'_highest_and_lowest_ionisation_energies": [1.6e-13, 1.6e-13]}}, "on_G₀W₀'s_levels": {"G₀W₀_levels_[binding_eV,kinetic_eV,electrons,make-up]": [[9.5, 14.2, 2, "99% I 5p"], [9.8, 13.8, 2, "98% I 5p"], [9.8, 16.6, 2, "86% I 5p"], [10.1, 14.9, 2, "91% I 5p"], [11.4, 16.1, 2, "70% I 5p"], [11.8, 18.6, 2, "48% I 5p, 24% C 2p"], [12.2, 25.8, 2, "58% C 2p, 20% Si 3p"], [14.6, 25.9, 4, "59% C 2p, 36% H 1s"], [15.1, 23.7, 4, "55% C 2p, 32% H 1s"], [16.1, 17.3, 2, "34% C 2p, 25% Si 3s"], [20.9, 10.6, 2, "86% I 5s"], [21.5, 18.4, 2, "58% I 5s"], [22.8, 34.1, 2, "52% C 2s, 36% H 1s"], [23.4, 21.4, 2, "33% C 2s, 22% H 1s"], [279.6, 435.4, 4, "99% C 1s", "DFT's"]], "BEB_cross_section_Å²": {"10 eV": 0.192, "12 eV": 1.93, "15 eV": 5.18, "20 eV": 10.4, "30 eV": 16.7, "50 eV": 20.5, "70 eV": 20.5, "100 eV": 19.0, "200 eV": 14.0, "500 eV": 7.76, "1000 eV": 4.6}, "its_peak": {"eV": 58, "Å²": 20.7}, "BEB_rate_coefficient_for_Maxwellian_electrons_m³_per_s": {"kT = 2 eV": 9.3e-16, "kT = 3 eV": 6.8e-15, "kT = 5 eV": 3.9e-14, "kT = 10 eV": 1.7e-13}, "agreement": "Its first level, at 9.46 eV, is within 1% of ωB97M-V's vertical ionisation energy without its spin–orbit shift. Its peak is 9% above that on Hartree–Fock's levels, and its rate at kT = 3 eV is 14% above theirs."}, "in_ωB97M-V": {"dipole_moment_D": 2.24, "mean_polarisability_Å³": 18.0}, "atoms_in_ωB97X-D3(BJ)_Å": "Si 0.000 0.000 0.000; C 0.806 -0.031 -1.672; H 0.086 -0.357 -2.427; H 1.167 0.967 -1.931; H 1.651 -0.720 -1.675; C -1.454 1.149 0.107; H -1.139 2.172 -0.116; H -1.885 1.127 1.109; H -2.221 0.848 -0.611; I 1.650 0.692 1.638; I -0.741 -2.244 0.546", "run_times": ["ωB97X-D3(BJ) relaxations of a neutral species, with its vibrations, and its single points in four functionals and with spin–orbit coupling, and its ions at that structure, its Hartree–Fock orbitals and its dipole in small fields, in PySCF (11 atoms): 771 s on 8 vCPUs (Intel Xeon).", "ωB97X-D3(BJ) single points of a neutral and its cation, with the neutral's Hartree–Fock orbitals and G0W0 levels, in PySCF (11 atoms): 100 s on 8 vCPUs (Intel Xeon)."]}